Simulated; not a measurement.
{"title": "Diffusion of Si through HfC, by C vacancies", "series": ["Guests in HfC, on the C site", "Si in conducting carbides, on a non-metal's site"], "method": "Plane-wave PAW DFT in our DFT code, in a neutral periodic cell of the ideal crystal, of fixed size, at 0 K, with no zero-point energy or spin–orbit coupling. The learned potential PET-OMat-S 1.0 proposed starting structures, and gives none of the values. r²SCAN relaxed them with quicker settings: a 2×2×2 k-mesh, a smearing of 0.2 eV, coarser grids, larger cores for a host's late metals, and plane waves that fade out around 390 eV. r²SCAN's energies are single points at those structures, on a 5×5×5 mesh (interpolated from a coarser one) with that cutoff at 390 eV and a search for lower electronic and magnetic states, and are extrapolated from a smearing of 0.1 eV to none. PBEsol, RPBE and optB86b-vdW gave single points on the coarse mesh, with spin only where r²SCAN has moments and with those structures stretched to each one's own lattice, and take r²SCAN's correction for the mesh. ", "search": "The potential found 9 forms and tried 42 paths between them. r²SCAN then made 12 relaxations, screened the saddles that could matter by single points, and made 6 climbing-image elastic bands, from bent starts. No saddle's vibrations were calculated. The search allows one vacancy, within 6.0 Å of the guest, and at most one host atom on a wrong site, so it leaves out clusters of vacancies. This is diffusion through the perfect lattice, while in a real film grain boundaries are often much faster.", "definitions": "The migration barrier is the highest saddle of the lowest path found on which the guest can travel without end, over the defect's lowest form. The pair has to travel as a whole, so the vacancy must also get round the guest, or leave it and come back. A binding energy is positive where the two attract. The activation energies are the highest saddle over the lone guest on its site, with and without the cost of making the vacancy, and hold at low temperature while few guests are paired. But where a vacancy costs less than the binding energy, most guests on these sites are paired in equilibrium, so the one with equilibrium vacancies counts from the pair, and equals the migration barrier. Clusters aren't allowed for. A guest that prefers another sort of site has to pay that difference too. A removed host atom goes to a reservoir at either of two limits. Each is where the host meets that pure element (hexagonal close-packed Hf; diamond) or, if that comes first, where the other element's vacancies cost nothing. Each method has its own limits, which are named as in r²SCAN. These are outer bounds, which ignore antisites, the host's other compounds and any that the guest would form. A relaxation volume is by how much the defect would swell a free crystal, and directions are on the conventional cell's three axes.", "known_errors": "Against measurements, the main method's activation energies with equilibrium vacancies, taken at a pure element's chemical potential or midway between the two and not at these records' narrower limits, were 51% off on average (2.25 eV, and at worst 101% too high, for Mo in MoSi₂) for 10 cases in TiC, ZrC, NbC, NiAl, MoSi₂, TiSi₂, CoSi₂ and TiN, and 9 were too high. That misses our mark for the values. The other functionals erred alike. The cell's size and the search's limits explain a part. The rest, which wasn't tested, is probably that real samples are off stoichiometry, and diffuse by clusters of defects or along boundaries. So diffusion in a real film may be many decades faster. The barrier wasn't checked apart from the other terms. In tests, a final mesh 1.6 times as dense moved 9 barriers by 0.01 eV on average (0.4% of their size, and 0.03 eV at most), and 21 vacancies' formation energies by 0.03 eV on average (1.4% of their size, and 0.13 eV at most). Cells of twice the size moved 14 barriers by 0.09 eV on average (3.0% of their size, and 0.39 eV at most), and 12 vacancies' formation energies by 0.07 eV on average (2.3% of their size, and 0.29 eV at most). VASP in our DFT code's place moved 7 barriers by 0.01 eV on average (0.3% of their size, and 0.02 eV at most), and 4 vacancies' formation energies by 0.01 eV on average (0.3% of their size, and 0.02 eV at most). The search can miss a lower path or form. Of 53 routes that a test searched again, twice as hard and with other potentials, 4 ended with a saddle or a resting form over 0.1 eV lower, and 2 with one that much higher, by up to 23% of the barrier. Binding energies are less sure in proportion. The denser mesh moved 7 of them by 0.03 eV on average (9% of their size, and 0.06 eV at most), and the larger cells moved 10 by 0.04 eV (10%, and 0.14 eV at most).", "host": {"name": "HfC", "structure": "rock salt", "space_group": "Fm-3m (225)", "r²SCAN lattice constants, Å": [4.641, 4.641, 4.641], "r²SCAN bulk modulus, GPa": 245, "supercell": "128 sites, at least 13.13 Å from their images", "formation energy, eV per atom": {"r²SCAN": -1.14, "PBEsol": -1.0, "RPBE": -0.97, "optB86b-vdW": -1.05}, "r²SCAN mean Bader charges, e": {"Hf": 2.07, "C": -2.07}, "r²SCAN chemical potentials, in eV from the pure elements'": {"Hf-rich (where C vacancies cost nothing)": {"Hf": -0.84, "C": -1.44}, "C-rich": {"Hf": -2.28, "C": 0.0}}}, "values": {"migration barrier, eV": {"r²SCAN": 3.15, "PBEsol": 3.0, "RPBE": 2.81, "optB86b-vdW": 3.09}, "vacancy's formation energy, eV": {"against pure C": {"r²SCAN": 1.44, "PBEsol": 1.22, "RPBE": 1.12, "optB86b-vdW": 1.42}, "Hf-rich (where C vacancies cost nothing)": {"r²SCAN": 0.0, "PBEsol": 0.0, "RPBE": 0.0, "optB86b-vdW": 0.0}, "C-rich": {"r²SCAN": 1.44, "PBEsol": 1.22, "RPBE": 1.12, "optB86b-vdW": 1.42}}, "activation energy with equilibrium vacancies, eV": {"Hf-rich (where C vacancies cost nothing)": {"r²SCAN": 3.15, "PBEsol": 3.0, "RPBE": 2.81, "optB86b-vdW": 3.09}, "C-rich": {"r²SCAN": 4.46, "PBEsol": 4.1, "RPBE": 3.8, "optB86b-vdW": 4.39}}, "binding energy of the lowest pair, eV": {"r²SCAN": 0.13, "PBEsol": 0.13, "RPBE": 0.12, "optB86b-vdW": 0.13}, "activation energy at a fixed concentration of vacancies, eV": {"r²SCAN": 3.01, "PBEsol": 2.88, "RPBE": 2.68, "optB86b-vdW": 2.97}, "r²SCAN binding energy of a pair 5.68 Å apart, eV": 0.04, "the path's highest hop that moves the guest": {"in which": "the guest moves 1.92 Å", "its top over the lowest pair, eV": {"r²SCAN": 3.0, "PBEsol": 2.86, "RPBE": 2.79, "optB86b-vdW": 2.98}}, "directions": "That barrier is for travel in all three dimensions.", "agreement": "r²SCAN, PBEsol, RPBE and optB86b-vdW put the migration barrier from 2.81 to 3.15 eV, a spread of 11% of r²SCAN's value."}, "rates": {"about": "Each is log₁₀ of a rate in s⁻¹, as ν exp(−E/kT) with that functional's energy. ν is 11 THz, the frequency in a sine-shaped well of the limiting hop's r²SCAN height, length and mass. That leaves out the entropy and the number of equivalent hops, which can add two or more decades, and an error of 0.1 eV is 0.75 decades at 400 °C.", "one pair's passages over the highest saddle": {"100 °C": {"r²SCAN": -29.5, "PBEsol": -27.5, "RPBE": -24.9, "optB86b-vdW": -28.8}, "400 °C": {"r²SCAN": -10.5, "PBEsol": -9.5, "RPBE": -8.0, "optB86b-vdW": -10.1}, "800 °C": {"r²SCAN": -1.7, "PBEsol": -1.1, "RPBE": -0.1, "optB86b-vdW": -1.5}}}, "the lowest form, in r²SCAN": {"form": "The guest is on a site of C, 0.05 Å from its centre. Empty site: C (3.2 Å from the guest).", "guest's nearest atoms' distances, Å": {"Hf": [2.46, 2.46, 2.47, 2.47, 2.49, 2.49]}, "guest's moment, μB": 0.0, "relaxation volume, Å³": 12.3, "atoms around the guest (x y z from it, Å)": "Hf 0.00 2.45 -0.15; Hf 0.00 -0.15 2.45; Hf 2.47 -0.03 -0.03; Hf -2.47 -0.03 -0.03; Hf 0.00 -2.49 -0.04; Hf 0.00 -0.04 -2.49; C 2.33 2.30 -0.03; C -2.33 -0.03 2.31; C -2.33 2.31 -0.03; C 2.33 -0.03 2.31; C 0.00 2.31 -2.35; C 0.00 -2.35 2.31; C -2.34 -2.37 -0.03; C -2.34 -0.03 -2.37; C 2.34 -0.04 -2.37; C 2.34 -2.37 -0.04; C 0.00 -2.37 -2.37"}, "the highest saddle, in r²SCAN": {"on a hop in which": "an atom of C moves 3.29 Å", "that atom's nearest atoms' distances, Å": {"Si": [1.83], "Hf": [2.09, 2.18, 2.35, 2.35]}, "guest's nearest atoms' distances, Å": {"C": [1.83]}, "guest's Bader charge, e": -0.33, "guest's Bader volume, Å³": 14.9, "guest's moment, μB": 0.0, "relaxation volume, Å³": 19.3, "atoms around the guest (x y z from it, Å)": "C 0.96 1.24 0.95; Hf -0.02 -0.27 2.47; Hf 2.47 -0.28 -0.02; Hf -0.24 2.46 -0.24; Hf -0.05 -0.11 -2.52; Hf -2.52 -0.11 -0.05; Hf -0.04 -2.57 -0.04; C 2.29 -0.10 -2.34; C -0.05 2.23 -2.41; C -2.35 -0.10 2.29; C -2.41 2.23 -0.04; C -2.37 -0.12 -2.37; C 2.31 -2.46 -0.04; C -0.04 -2.45 2.31; C 2.38 -0.23 2.39; C -0.04 -2.44 -2.36; C -2.37 -2.44 -0.04"}, "path": {"about": "Energies here are r²SCAN's with the quicker settings, over form A, which is the lowest with the final ones. These hops can be repeated without end, and each round advances the guest by 1.64 Å along [1 1 0] on average.", "forms": {"A": {"energy, eV": 0.0, "form": "The guest is on a site of C, 0.05 Å from its centre. Empty site: C (3.2 Å from the guest)."}, "B": {"energy, eV": 2.84, "form": "The guest lies off the sites, 1.96 Å from the nearest. Empty sites: C (2.0 Å from the guest), C (2.0 Å from the guest)."}}, "hops": [{"from": "A", "to": "B", "in which": "the guest moves 1.92 Å", "top, eV": 3.0}, {"from": "B", "to": "A", "in which": "the guest moves 1.92 Å", "top, eV": 3.0}, {"from": "A", "to": "A", "in which": "an atom of C moves 3.29 Å", "top, eV": 3.11}]}, "run_times": ["r²SCAN relaxation of the perfect supercell, in our DFT code (128 atoms): 133 s on 16 vCPUs (AMD EPYC).", "r²SCAN single points at the full cutoff, on the fine mesh with a search for lower electronic states, and on the coarse mesh, in our DFT code, 7 runs (127 to 128 atoms): 577 to 2,879 s each on 32 vCPUs (AMD EPYC, AMD EPYC 9755, Intel Xeon).", "single points in PBEsol, RPBE, optB86b-vdW, in our DFT code, 4 runs (127 to 128 atoms): 283 to 5,695 s each on 8 vCPUs (AMD EPYC, Intel Xeon).", "relaxations of a reference crystal or molecule in each functional, in our DFT code, 8 runs (2 to 8 atoms): 4 to 20 s each on 8 vCPUs (AMD EPYC).", "a search for forms and paths with the learned potential PET-OMat-S 1.0, which only proposes structures (127 atoms): 762 s on 8 vCPUs (Intel Xeon).", "a stretch of the search for the lowest path, which is many r²SCAN relaxations and elastic bands, in our DFT code, 3 runs (127 atoms): 3 to 3,420 s each on 16 vCPUs (AMD EPYC, Intel Xeon).", "single points in HSE06, in our DFT code (127 atoms): 153 s on one H100.", "a search for single sites' forms with the learned potential PET-OMat-S 1.0, which only proposes structures, 2 runs (127 to 128 atoms): 50 to 535 s each on 4 vCPUs (AMD EPYC, Intel Xeon).", "r²SCAN relaxations of one site, in our DFT code, 2 runs (127 to 128 atoms): 105 to 123 s each on 8 vCPUs (AMD EPYC)."]}